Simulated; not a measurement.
{"material": "amorphous SiO₂/largely crystalline HfO₂ with an oxide layer of 50% Ge and 50% Rb, at 3.6×10¹⁴ cations/cm²", "family": "thinner and thicker dipole layers between amorphous silica and largely crystalline hafnia", "design": {"dopant": "Rb", "codopant": "Ge", "share": 50, "cations": 4}, "added_cations_1e14_per_cm2": {"Ge": 1.81, "Rb": 1.81}, "method": "Learned potentials made this structure. NEP89 quenched the two films, and PET-MAD relaxed them, and then, with every mass set to 25 u, melted the middle of the stack at 5000 K, held it at 3200 K for 4.5 ps, cooled it to 1400 K in 9 ps and then to 100 K, and relaxed it. r²SCAN at 500 eV (PAW, Γ point, dipole correction) then relaxed it for up to 12 steps, towards 0.12 eV/Å. Atoms tagged 0 stayed where the potentials put them, and those tagged 2 moved as one body. The undoped stacks' and crystalline oxides' values were calculated beforehand in the DFT code, with the same PAW files. A threshold shift is the vacuum step of a blank, which is the same stack with a layer of HfO₂, less this stack's. The blank's layer has as many cations as this one. What HSE06 adds to the blank is taken from a blank with eight. No cell was tested for whether bonds still join the silica to the hafnia.", "check_against_measurements": "At this dose the method failed its check. With La, Al and Y, mean shifts from the blank were 0.165 V off, where predicting no shift gives 0.166, though the three came out in the measured order. From the stack with no layer, which wasn't the check's zero, they were 0.05 V off. The measured values were interpolated or scaled from other doses, and the other elements and quantities are unchecked at this one. No measured shift was compared for Ge. No measured shift was compared for Rb.", "limits": "There is no silicon channel, gate metal or fixed charge, and the layer was put at the interface by hand. The potentials have no explicit long-range electrostatics. PET-MAD's energies favour large dipoles more than r²SCAN's do, so it probably exaggerates differences between layers. The slab's free faces can set its gap. The melt's height is fixed by an assumed volume for each oxide, which the added thickness mostly repeats.", "note": "This is one small glass. Its step scatters from glass to glass by 0.6 to 1.2 V, depending on the layer, so only the mean of many is a prediction. A state's shares are as the DFT code divides it among the atoms, and another division would give other shares.", "zero_of_the_shifts": "The blank only adds HfO₂ to HfO₂, which should shift nothing, yet its vacuum step lies 0.21 ± 0.05 V from that of the stack with no layer, for an unknown cause. So the zero of these shifts is unsure by about that much, and those from the blank were mostly more negative than the measured ones.", "threshold_shift_of_all_cells_V": {"mean": -0.811, "standard_error": 0.086, "cells": 125, "mean_from_the_stack_with_no_layer": -0.596}, "left_out_of_the_mean_because": "the gap was under 0.2 eV", "r2SCAN": {"vacuum_step_hafnia_less_silica_eV": 0.271, "slab_gap_eV": 0.019, "highest_filled_state_shares": {"O": 0.95, "Si": 0.0, "Hf": 0.04, "Ge": 0.01, "Rb": 0.0}, "lowest_empty_state_shares": {"O": 0.7, "Si": 0.03, "Hf": 0.02, "Ge": 0.25, "Rb": 0.0}, "threshold_shift_V": -2.003, "largest_force_left_eV_per_angstrom": 0.114, "dopants": {"Ge": {"effective_coordination_number": 3.54, "oxygen_bond_angstrom": 1.829, "share_of_its_oxygens_on_Si": 0.86, "share_of_its_oxygens_on_Hf": 0.29}, "Rb": {"effective_coordination_number": 6.23, "oxygen_bond_angstrom": 3.061, "share_of_its_oxygens_on_Si": 0.77, "share_of_its_oxygens_on_Hf": 0.38}}, "Si_O_Si_bridges": 40, "oxygens_on_one_Si": 16, "O_O_bonds": 0}, "structure_from_the_learned_potentials": {"cell_angstrom": [10.5, 10.5, 28.0], "elements": "O O O O Si O O Si Si Si O O Si O O O O Si Si O O O O O Si Si O Si O O O O O Si Si Si O Si Si Si Si O O O O O O Si O O O O O O O O O O Si Si Si O O Si O O Si O O O Si O O O O O Hf O O Hf O O O O Hf O O O O O O O Hf O Hf O Hf O O Hf O O Hf Hf Hf Hf O Hf Hf O O Hf O O Hf O O O O O O Hf Hf O Hf O O O O O Hf Hf Hf O O Hf O Hf O O Hf O O O O Ge O O Ge O Rb O Rb", "tags": "101101000001100010010001011001010111111110001101100101011110111010010001211112222122122111112211122211121112211212122121211121121212222212211222111111111", "positions_angstrom": [[2.91, 7.042, 10.148], [8.428, 9.501, 7.42], [1.263, 2.438, 9.574], [5.153, 8.327, 10.973], [6.46, 1.243, 5.944], [2.937, 9.823, 16.628], [7.334, 5.438, 5.661], [0.918, 10.482, 6.458], [5.293, 10.36, 8.189], [8.407, 6.592, 6.119], [3.147, 2.494, 6.027], [10.115, 4.163, 12.242], [9.822, 9.94, 14.893], [2.041, 4.934, 5.997], [6.105, 4.55, 7.911], [6.341, 0.931, 7.536], [5.054, 0.094, 9.761], [0.314, 2.493, 8.271], [7.405, 8.448, 8.116], [3.523, 1.938, 10.739], [0.814, 1.424, 7.18], [8.409, 8.034, 5.289], [5.873, 8.886, 7.727], [4.55, 4.857, 10.34], [0.693, 5.272, 6.865], [5.067, 1.564, 10.459], [6.296, 2.05, 14.372], [3.574, 0.929, 6.072], [9.287, 2.164, 8.664], [5.535, 2.713, 9.423], [3.861, 0.274, 7.548], [5.85, 1.584, 11.847], [2.281, 0.068, 5.56], [0.762, 9.587, 9.284], [3.8, 7.647, 11.451], [3.853, 0.274, 15.656], [4.901, 3.817, 12.792], [1.417, 6.722, 9.599], [8.888, 1.109, 9.91], [9.081, 2.925, 12.549], [2.025, 1.399, 10.58], [7.872, 6.982, 7.611], [10.147, 10.115, 5.51], [5.003, 0.852, 5.274], [10.217, 8.305, 15.105], [0.58, 8.087, 9.839], [0.218, 3.897, 7.53], [6.151, 2.743, 12.972], [2.02, 10.404, 9.924], [9.927, 5.966, 6.094], [1.153, 6.205, 8.092], [8.031, 9.758, 16.914], [7.592, 0.254, 5.284], [2.783, 8.456, 12.415], [3.555, 4.084, 8.038], [7.539, 3.535, 12.517], [4.221, 6.34, 12.384], [7.465, 0.417, 9.942], [0.86, 5.123, 11.935], [6.264, 4.364, 6.279], [3.999, 4.821, 11.908], [9.997, 10.43, 9.755], [0.711, 5.476, 10.358], [4.898, 4.13, 8.951], [9.163, 1.942, 11.268], [6.743, 2.852, 5.829], [3.355, 4.049, 6.412], [1.389, 1.49, 12.044], [0.94, 9.397, 7.662], [4.732, 4.597, 5.724], [8.635, 9.6, 5.811], [7.534, 8.25, 9.707], [4.523, 9.516, 20.911], [10.408, 0.523, 15.945], [5.318, 10.102, 15.487], [3.703, 4.164, 19.099], [2.188, 4.387, 15.885], [7.292, 0.769, 22.67], [1.994, 9.514, 20.704], [0.752, 2.516, 22.293], [7.292, 7.772, 22.682], [5.658, 6.617, 17.949], [7.291, 4.265, 22.677], [4.848, 4.27, 22.719], [6.997, 0.697, 15.777], [4.848, 7.764, 22.722], [4.527, 2.518, 20.906], [8.467, 7.783, 19.125], [8.509, 0.77, 19.15], [8.177, 2.355, 16.326], [4.018, 1.806, 16.136], [1.873, 5.804, 17.418], [5.997, 2.516, 22.299], [9.77, 9.515, 20.914], [9.229, 9.52, 18.385], [1.847, 6.636, 15.054], [7.886, 2.58, 18.356], [4.85, 0.768, 22.722], [7.243, 6.025, 20.721], [5.995, 9.516, 22.302], [0.592, 6.546, 12.651], [6.186, 1.511, 17.648], [1.236, 2.049, 18.81], [0.746, 6.016, 22.295], [4.699, 2.924, 17.662], [3.793, 5.98, 18.25], [1.966, 2.969, 17.238], [3.409, 7.766, 21.19], [5.991, 6.017, 22.302], [8.554, 4.373, 19.157], [0.538, 0.199, 18.678], [8.656, 7.768, 21.204], [0.15, 4.626, 15.803], [7.241, 9.518, 20.717], [0.17, 6.7, 16.552], [4.526, 6.018, 20.902], [10.104, 4.27, 22.724], [0.529, 10.094, 13.68], [2.045, 7.769, 22.668], [8.752, 6.318, 16.943], [9.772, 6.02, 20.909], [7.486, 5.987, 18.476], [2.179, 9.473, 18.421], [10.025, 2.65, 17.959], [3.412, 4.267, 21.187], [0.468, 8.32, 17.793], [3.033, 0.853, 19.011], [1.998, 2.519, 20.704], [6.373, 4.032, 18.014], [2.045, 4.263, 22.662], [1.37, 7.964, 13.724], [3.414, 0.766, 21.188], [8.66, 4.268, 21.202], [10.105, 0.768, 22.722], [9.774, 2.52, 20.91], [0.75, 9.514, 22.294], [3.234, 7.818, 19.022], [8.662, 0.768, 21.199], [2.045, 0.764, 22.658], [4.089, 4.66, 16.554], [10.12, 2.595, 15.877], [1.996, 6.023, 20.709], [10.103, 7.764, 22.726], [7.247, 2.522, 20.716], [9.45, 2.292, 13.943], [6.86, 9.275, 11.096], [3.077, 0.278, 14.187], [1.489, 2.592, 14.636], [1.608, 1.094, 13.729], [2.386, 4.517, 12.129], [8.196, 5.315, 10.032], [8.314, 10.202, 14.432], [6.578, 7.634, 15.269]]}, "structure_after_r2SCAN": {"cell_angstrom": [10.5, 10.5, 28.0], "elements": "O O O O Si O O Si Si Si O O Si O O O O Si Si O O O O O Si Si O Si O O O O O Si Si Si O Si Si Si Si O O O O O O Si O O O O O O O O O O Si Si Si O O Si O O Si O O O Si O O O O O Hf O O Hf O O O O Hf O O O O O O O Hf O Hf O Hf O O Hf O O Hf Hf Hf Hf O Hf Hf O O Hf O O Hf O O O O O O Hf Hf O Hf O O O O O Hf Hf Hf O O Hf O Hf O O Hf O O O O Ge O O Ge O Rb O Rb", "tags": "101101000001100010010001011001010111111110001101100101011110111010010001211112222122122111112211122211121112211212122121211121121212222212211222111111111", "positions_angstrom": [[2.95, 7.056, 10.13], [8.428, 9.501, 7.42], [1.25, 2.419, 9.584], [5.158, 8.357, 10.978], [6.46, 1.243, 5.944], [2.906, 9.761, 16.602], [7.334, 5.438, 5.661], [0.918, 10.482, 6.458], [5.293, 10.36, 8.189], [8.407, 6.592, 6.119], [3.147, 2.494, 6.027], [10.151, 4.131, 12.23], [9.832, 9.887, 14.901], [2.041, 4.934, 5.997], [6.105, 4.55, 7.911], [6.341, 0.931, 7.536], [5.103, 0.086, 9.78], [0.314, 2.493, 8.271], [7.405, 8.448, 8.116], [3.508, 1.918, 10.748], [0.814, 1.424, 7.18], [8.409, 8.034, 5.289], [5.873, 8.886, 7.727], [4.577, 4.844, 10.349], [0.693, 5.272, 6.865], [5.044, 1.586, 10.465], [6.311, 2.01, 14.356], [3.574, 0.929, 6.072], [9.287, 2.164, 8.664], [5.501, 2.687, 9.388], [3.861, 0.274, 7.548], [5.875, 1.595, 11.819], [2.281, 0.068, 5.56], [0.778, 9.569, 9.284], [3.8, 7.642, 11.463], [3.843, 0.21, 15.653], [4.944, 3.818, 12.799], [1.445, 6.709, 9.598], [8.934, 1.11, 9.915], [9.114, 2.904, 12.562], [2.005, 1.382, 10.599], [7.872, 6.982, 7.611], [10.147, 10.115, 5.51], [5.003, 0.852, 5.274], [10.235, 8.256, 15.116], [0.598, 8.069, 9.842], [0.218, 3.897, 7.53], [6.185, 2.732, 12.973], [2.027, 10.39, 9.93], [9.927, 5.966, 6.094], [1.153, 6.205, 8.092], [8.05, 9.719, 16.895], [7.592, 0.254, 5.284], [2.79, 8.429, 12.43], [3.555, 4.084, 8.038], [7.572, 3.52, 12.515], [4.285, 6.342, 12.361], [7.493, 0.408, 9.944], [0.894, 5.106, 11.948], [6.264, 4.364, 6.279], [4.034, 4.816, 11.919], [10.0, 10.408, 9.739], [0.778, 5.454, 10.366], [4.898, 4.13, 8.951], [9.181, 1.913, 11.281], [6.743, 2.852, 5.829], [3.355, 4.049, 6.412], [1.378, 1.465, 12.061], [0.94, 9.397, 7.662], [4.732, 4.597, 5.724], [8.635, 9.6, 5.811], [7.506, 8.278, 9.717], [4.517, 9.463, 20.92], [10.393, 0.467, 15.967], [5.314, 10.05, 15.484], [3.669, 4.107, 19.114], [2.192, 4.337, 15.904], [7.286, 0.717, 22.679], [1.988, 9.461, 20.713], [0.746, 2.463, 22.302], [7.285, 7.719, 22.691], [5.667, 6.528, 17.965], [7.285, 4.212, 22.686], [4.842, 4.217, 22.728], [6.978, 0.664, 15.79], [4.842, 7.711, 22.73], [4.521, 2.465, 20.914], [8.46, 7.748, 19.128], [8.499, 0.697, 19.145], [8.168, 2.307, 16.332], [4.013, 1.735, 16.154], [1.883, 5.763, 17.419], [5.991, 2.464, 22.308], [9.764, 9.463, 20.922], [9.264, 9.465, 18.377], [1.866, 6.561, 15.033], [7.884, 2.525, 18.376], [4.844, 0.716, 22.73], [7.237, 5.972, 20.73], [5.989, 9.463, 22.311], [0.596, 6.526, 12.653], [6.179, 1.437, 17.651], [1.235, 1.998, 18.837], [0.74, 5.964, 22.304], [4.654, 2.852, 17.701], [3.781, 5.926, 18.285], [1.971, 2.909, 17.258], [3.403, 7.713, 21.199], [5.985, 5.964, 22.311], [8.548, 4.322, 19.157], [0.544, 0.145, 18.698], [8.65, 7.715, 21.213], [0.152, 4.568, 15.839], [7.235, 9.465, 20.726], [0.179, 6.644, 16.569], [4.52, 5.966, 20.911], [10.098, 4.217, 22.733], [0.535, 10.065, 13.696], [2.039, 7.717, 22.677], [8.767, 6.284, 16.974], [9.766, 5.967, 20.918], [7.501, 5.948, 18.51], [2.191, 9.421, 18.43], [10.014, 2.574, 17.975], [3.406, 4.215, 21.196], [0.483, 8.262, 17.808], [3.035, 0.813, 19.004], [1.992, 2.466, 20.713], [6.345, 3.933, 18.048], [2.039, 4.21, 22.67], [1.382, 7.918, 13.76], [3.408, 0.714, 21.197], [8.654, 4.216, 21.211], [10.099, 0.715, 22.731], [9.768, 2.467, 20.919], [0.744, 9.461, 22.303], [3.247, 7.773, 19.024], [8.656, 0.715, 21.208], [2.039, 0.712, 22.667], [4.079, 4.587, 16.589], [10.113, 2.546, 15.903], [1.99, 5.97, 20.718], [10.097, 7.712, 22.735], [7.241, 2.469, 20.724], [9.46, 2.257, 13.949], [6.722, 9.398, 10.927], [3.102, 0.252, 14.162], [1.496, 2.553, 14.653], [1.614, 1.058, 13.748], [2.427, 4.522, 12.156], [8.231, 5.403, 10.153], [8.31, 10.124, 14.433], [6.621, 7.553, 15.355]]}, "run_times": ["melt and quench of 2 cells with the learned potential PET-MAD, 64 runs (153 atoms): 1,929 to 5,661 s each on 4 vCPUs (AMD EPYC, Intel Xeon).", "r²SCAN relaxation, 128 runs (153 atoms): 96 to 841 s each on 16 vCPUs (AMD EPYC, Intel Xeon).", "HSE06 single point, 4 runs (153 atoms): 446 to 728 s each on 16 vCPUs (AMD EPYC, Intel Xeon)."]}